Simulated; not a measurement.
{"formula": "Rb2KScBr6", "space_group": "P2_1/c", "property": "band gap", "method": {"name": "HSE06, without phonons or spin–orbit coupling, but for the values that name the coupling", "program": "dft"}, "notes": ["Coordinates of k are in the reciprocal axes of the conventional cell."], "caution": "The crystal's structure or ground state is in some doubt; see the notes after the results.", "values": {"band_gap_eV": 4.85, "gap_type": "indirect", "valence_top_at": "zone-boundary point k = (0.5, 0, −1)", "conduction_bottom_at": "Γ", "least_direct_gap_eV": 4.89, "least_direct_gap_at": "Γ", "band_gap_with_spin_orbit_eV": 4.75}, "structure": {"cell": {"a": 7.596, "b": 8.206, "c": 13.537, "beta": 124.47}, "sites": [["Rb", "4e", 0.283, 0.0805, 0.753], ["K", "2a", 0, 0, 0], ["Sc", "2d", 0.5, 0, 0.5], ["Br", "4e", 0.1779, 0.0214, 0.2723], ["Br", "4e", 0.2539, 0.6692, 0.0444], ["Br", "4e", 0.3827, 0.2214, 0.0478]], "relaxed_in": "r²SCAN+rVV10", "starting_structure": "a calculated one from the Open Quantum Materials Database"}, "ground_state": {"method": "r²SCAN+rVV10", "program": "dft", "energy_above_hull_meV_per_atom": 12, "band_gap_eV": 3.83, "magnetic_order": "none"}, "notes_on_the_results": {"notes": ["The gap with spin–orbit coupling is HSE06's, less the 0.10 eV that the coupling takes from the gap in r²SCAN on this structure.", "In r²SCAN the coupling makes the gap direct.", "The remaining notes are on the crystal's structure and ground state.", "Learned potentials relaxed some other structures of this formula and put them higher, and DFT didn't calculate them, so one may still be lower."], "on_the_method": {"known_error": "In our tests on ten ionic halides to which it gave 4 to 6 eV, HSE06 was 1.1 to 2.6 eV narrower than the measured band gap."}}, "run_times": {"this_property": ["HSE06 single point with band energies (20 atoms, 8 k-points, bands at 5 k-points): 20 s on 16 vCPUs (AMD EPYC).", "r²SCAN single point (20 atoms, 18 k-points): 27 s on 4 vCPUs (Intel Xeon).", "r²SCAN single point (20 atoms, 60 k-points): 8 s on 16 vCPUs (AMD EPYC).", "r²SCAN single point with band energies, 2 runs (20 atoms, 18 k-points): 11 s (bands at 46 k-points) and 12 s (bands at 35 k-points) on 16 vCPUs (AMD EPYC).", "r²SCAN+SOC single point with band energies (20 atoms, 18 k-points, with a search for the band edges over many further k-points): 38 s on 16 vCPUs (AMD EPYC).", "Together these used 26 vCPU-minutes.", "Of these, the runs added for a study of the band edges with spin–orbit coupling (methods run: r²SCAN, r²SCAN+SOC) used 20 vCPU-minutes.", "A calculation may also rest on runs that weren't added for it."]}}